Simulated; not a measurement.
{"formula": "YNi2Ga3", "space_group": "P6/mmm", "property": "electric field gradients and quadrupole couplings", "method": {"name": "r²SCAN", "program": "our DFT code", "known_error": "In our tests on 74 crystals, 83 quadrupole couplings of various elements lay typically 10% from the measured ones, and within 25% four times in five, though small ones can be far off."}, "notes": ["The gradients are for atoms at rest. Vzz is the tensor's principal value of largest size. A coupling is the size of eQVzz/h, for the isotope's tabulated quadrupole moment Q (Stone, IAEA, INDC(NDS)-0833, 2021).", "The gradient at Ni is less sure than the known error says. In our repeats of gradients over 0.3 × 10²¹ V/m² that passed our other checks, our DFT code's and VASP's sizes differed by over a quarter at 17 of 48 sites of Ni and 12 of 44 of Ir, against 4% of all others."], "caution": "Some of these results are doubtful; see the notes after them.", "values": {"sites": {"Y": {"Vzz_1e21_V_per_m2": 6.37, "asymmetry": 0.0}, "Ni": {"Vzz_1e21_V_per_m2": 1.56, "asymmetry": 0.0, "isotope": "61Ni", "quadrupole_coupling_size_MHz": 6.12, "highest_NQR_line_MHz": 3.06}, "Ga": {"Vzz_1e21_V_per_m2": -7.79, "asymmetry": 0.2, "Vzz_axis": "along c", "isotope": "69Ga", "quadrupole_coupling_size_MHz": 32.2, "highest_NQR_line_MHz": 16.2}}}, "structure": {"cell": {"a": 5.181, "c": 3.966}, "sites": [["Y", "1a", 0, 0, 0], ["Ni", "2c", "1/3", "2/3", 0], ["Ga", "3g", 0.5, 0, 0.5]], "relaxed_in": "r²SCAN", "starting_structure": "a calculated one from the Alexandria database"}, "ground_state": {"method": "r²SCAN", "program": "our DFT code", "energy_above_hull_meV_per_atom": 6, "magnetic_order": "none"}, "notes_on_the_results": {"notes": ["By Löwdin's projections, Ga's p orbital along the axis of Vzz holds 0.99 electrons, and the two across it 0.76 each on average. These counts move charge from anions to cations, so they compare only between sites with like neighbours, and to about 0.03 electron. In our tests such counts followed large changes of a gradient, but not always those of about 10%.", "At Y and Ni, a coarser mesh of k-points may change the gradient by up to a quarter, or by 0.04 × 10²¹ V/m² where it is small."]}, "run_times": {"this_property": ["Our DFT code, r²SCAN single point with electric field gradients, 2 runs (6 atoms): 11 s (2,304 k-points) and 37 s (5,376 k-points) on 4 vCPUs (AMD EPYC).", "Our DFT code, r²SCAN single point (6 atoms, 1,300 k-points): 19 s on 4 vCPUs (AMD EPYC).", "Together these used 4.5 vCPU-minutes."]}}